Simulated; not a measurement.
{"formula": "Hg2CdTe3", "space_group": "Cc", "property": "second-order optical susceptibility", "method": {"name": "r²SCAN perturbation theory to third order, for the electrons at low frequency with the ions held, on the structure from r²SCAN+rVV10", "program": "The DFT code, with our own scripts for the figures over directions", "known_error": "The error of these figures isn't known, since our tests against measurement counted no such run."}, "notes": ["The response has local fields but no excitons, and keeps r²SCAN's own gap, which is about 0.1 eV on its k-mesh, though a mesh can miss the band edges."], "caution": "Some of these results are doubtful; see the notes after them.", "values": {"powder_d_pm_per_V": null, "largest_d_with_pump_and_harmonic_polarised_alike_pm_per_V": null}, "structure": {"cell": {"a": 7.987, "b": 13.836, "c": 7.992, "beta": 109.48}, "sites": [["Hg", "4a", 0, 0.0832, 0], ["Hg", "4a", 0.0005, 0.25, 0.5005], ["Cd", "4a", -0.0003, 0.4166, 0.9997], ["Te", "4a", 0.3745, 0.4165, 0.1249], ["Te", "4a", 0.3755, 0.0829, 0.1256], ["Te", "4a", 0.3757, 0.2498, 0.6253]], "relaxed_in": "r²SCAN+rVV10", "starting_structure": "a calculated one from the Alexandria database"}, "ground_state": {"method": "r²SCAN+rVV10", "program": "dft", "energy_above_hull_meV_per_atom": 4, "magnetic_order": "none"}, "notes_on_the_results": {"notes": ["This run failed a check, so its figures are only in these notes, as calculated, and aren't given as values. In r²SCAN+rVV10 the gap is only 0.06 eV, under our limit of 0.3 eV, below which a response of third order may be far off. In r²SCAN+rVV10 the least direct gap is only 0.06 eV, under our limit of 0.7 eV, below which a response of third order depends strongly on the gap, and may not be converged.", "d = χ⁽²⁾/2 in pm/V, with x along a, y along b and z normal to both: d₁₁ = +1260, d₁₂ = −974, d₃₃ = −963, d₃₁ = +960, d₃₂ = +940, d₁₃ = +72.0, and symmetry gives the rest.", "Kurtz and Perry's root mean square over orientations, as for a powder, is 1160 pm/V. With the pump and its harmonic polarised alike, d reaches 1909 pm/V, at θ = 68° from z and φ = 0° from x.", "The electrons' refractive index at low frequency is 3.682 for light polarised along b; 3.690 at θ = 86° from z and φ = 0° from x; 3.703 at θ = 4° from z and φ = 180° from x (x lies along a, and z is normal to a and b). Miller's ratio, the powder's d over the cube of the mean susceptibility of 12.6, is 0.576 pm/V. The run bounds its own numerical error at 0.73 pm/V in an entry of d.", "Spin–orbit coupling, which this response leaves out, closes the crystal's calculated gap, and if it closes the real one these values don't hold.", "The remaining notes are on the crystal's structure and ground state.", "In r²SCAN+rVV10, a gap as narrow as this crystal's is often half the real one, or less."]}, "run_times": {"this_property": ["r²SCAN DFPT Raman tensors and χ⁽²⁾ with their ground state (12 atoms, 3×3×3 k-mesh, 6×6×6 k-mesh for the density and further k-points of its own for the field's response): 4.9 h on 16 vCPUs (AMD EPYC)."]}}